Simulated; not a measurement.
{"material": "amorphous SiO₂/largely crystalline HfO₂ with an oxide layer of 50% Gd and 50% Sc, at 3.6×10¹⁴ cations/cm²", "family": "thinner and thicker dipole layers between amorphous silica and largely crystalline hafnia", "design": {"dopant": "Gd", "codopant": "Sc", "share": 50, "cations": 4}, "added_cations_1e14_per_cm2": {"Gd": 1.81, "Sc": 1.81}, "method": "Learned potentials made this structure. NEP89 quenched the two films, and PET-MAD relaxed them, and then, with every mass set to 25 u, melted the middle of the stack at 5000 K, held it at 3200 K for 4.5 ps, cooled it to 1400 K in 9 ps and then to 100 K, and relaxed it. r²SCAN in VASP at 420 eV (PAW, Γ point, dipole correction) then relaxed it for up to 12 steps, towards 0.12 eV/Å. Atoms tagged 0 stayed where the potentials put them, and those tagged 2 moved as one body. A threshold shift is the vacuum step of a blank, which is the same stack with a layer of HfO₂, less this stack's. The learned potential is poor for open 4f shells, so it melted Y in place of Gd, and only the DFT relaxation tells the two apart. There Gd is trivalent, with its 4f electrons held in the core, so their levels are left out of the gap. Our DFT code has no PAW file of Eu, Gd or Yb with 4f in the core, so VASP calculated these cells. The undoped ones are our DFT code's. The blank's layer has as many cations as this one. What HSE06 adds to the blank is taken from a blank with eight. No cell was tested for whether bonds still join the silica to the hafnia.", "check_against_measurements": "At this dose the method failed its check. With La, Al and Y, mean shifts from the blank were 0.165 V off, where predicting no shift gives 0.166, though the three came out in the measured order. From the stack with no layer, which wasn't the check's zero, they were 0.05 V off. The measured values were interpolated or scaled from other doses, and the other elements and quantities are unchecked at this one. Measured with Gd alone, in other stacks: about −0.35 V from a cap of unknown dose, though +0.11 V without the gate's silicon overlayer (Caraveo-Frescas et al., Applied Physics Letters, 2012). Measured with Sc alone, in other stacks: −0.05 V for a whole film of its oxide, with fixed charge taken out (Adachi et al., ECS Transactions 11(4), 157, 2007).", "limits": "There is no silicon channel, gate metal or fixed charge, and the layer was put at the interface by hand. The potentials have no explicit long-range electrostatics. PET-MAD's energies favour large dipoles more than r²SCAN's do, so it probably exaggerates differences between layers. The slab's free faces can set its gap. The melt's height is fixed by an assumed volume for each oxide, which the added thickness mostly repeats.", "note": "This is one small glass. Its step scatters from glass to glass by 0.6 to 1.2 V, depending on the layer, so only the mean of many is a prediction. A state's shares are of its weight inside VASP's PAW spheres, and another division would give other shares.", "zero_of_the_shifts": "The blank only adds HfO₂ to HfO₂, which should shift nothing, yet its vacuum step lies 0.21 ± 0.05 V from that of the stack with no layer, for an unknown cause. So the zero of these shifts is unsure by about that much, and those from the blank were mostly more negative than the measured ones. This layer's mean shift is negative from the blank and positive from the stack with no layer, so the calculation doesn't show which way it moves a threshold.", "threshold_shift_of_all_cells_V": {"mean": -0.132, "standard_error": 0.083, "cells": 128, "mean_from_the_stack_with_no_layer": 0.081}, "r2SCAN": {"vacuum_step_hafnia_less_silica_eV": -2.138, "slab_gap_eV": 3.655, "highest_filled_state_shares": {"Si": 0.01, "O": 0.95, "Hf": 0.01, "Gd": 0.04, "Sc": 0.0}, "lowest_empty_state_shares": {"Si": 0.0, "O": 0.14, "Hf": 0.86, "Gd": 0.0, "Sc": 0.0}, "threshold_shift_V": 0.782, "largest_force_left_eV_per_angstrom": 1.145, "dopants": {"Gd": {"effective_coordination_number": 6.13, "oxygen_bond_angstrom": 2.326, "share_of_its_oxygens_on_Si": 0.69, "share_of_its_oxygens_on_Hf": 0.62}, "Sc": {"effective_coordination_number": 4.08, "oxygen_bond_angstrom": 2.042, "share_of_its_oxygens_on_Si": 0.62, "share_of_its_oxygens_on_Hf": 0.38}}, "Si_O_Si_bridges": 40, "oxygens_on_one_Si": 16, "O_O_bonds": 0}, "structure_from_the_learned_potentials": {"cell_angstrom": [10.5, 10.5, 28.0], "elements": "Si Si O O O O Si Si O Si Si Si O O Si O O O O O Si Si Si O Si Si O O Si Si O Si O O O O O Si Si O O O O O O O O O O O Si O Si O O O Si O O O Si O O O O O O O O Si Si O O O O O O O O Hf Hf O Hf Hf O O Hf O O Hf Hf O O O Hf O O O O O O O Hf O O Hf Hf Hf Hf O O Hf Hf O O O Hf Hf O O O O O O Hf O O Hf Hf O O O O Hf O O Hf O O O Hf O Hf O O O O O O Gd O Sc Gd Sc", "tags": "0101000101110111110101010110000011101111000110111011010110100001100110101222221122222221122112121212111111122221122122211121221212122111112211111111111111", "positions_angstrom": [[0.085, 1.847, 6.369], [1.067, 8.225, 9.43], [5.733, 1.923, 9.031], [10.126, 2.071, 12.485], [9.48, 2.924, 5.738], [9.494, 8.159, 6.309], [8.336, 3.964, 6.364], [1.982, 8.958, 12.198], [6.788, 7.422, 6.079], [3.053, 3.604, 11.408], [6.878, 1.135, 9.828], [2.886, 1.306, 13.489], [6.843, 3.628, 5.79], [3.313, 8.044, 12.244], [5.381, 4.911, 13.127], [4.173, 4.585, 12.08], [5.159, 6.467, 13.64], [8.435, 9.831, 13.222], [8.656, 5.58, 6.26], [8.556, 6.98, 13.003], [0.212, 9.227, 6.66], [10.447, 3.48, 11.697], [4.4, 2.756, 8.636], [10.499, 5.485, 14.913], [8.275, 7.118, 6.741], [8.617, 7.222, 9.869], [1.58, 9.149, 10.656], [4.267, 8.167, 5.298], [3.259, 9.254, 6.048], [3.869, 7.798, 8.416], [1.657, 8.867, 5.936], [5.261, 3.991, 6.051], [7.107, 8.158, 14.809], [8.362, 5.795, 10.569], [2.575, 6.504, 14.176], [4.216, 2.88, 5.426], [5.673, 9.296, 11.95], [6.097, 8.868, 10.47], [8.314, 5.589, 12.169], [3.042, 2.212, 12.193], [1.594, 2.156, 5.82], [10.28, 0.24, 6.173], [2.362, 7.375, 8.844], [4.926, 8.017, 9.662], [0.813, 8.374, 13.132], [8.092, 7.309, 8.361], [8.367, 1.483, 9.282], [7.082, 1.434, 14.371], [6.888, 1.49, 11.401], [3.715, 9.208, 7.618], [9.513, 5.417, 16.146], [7.586, 8.18, 10.654], [5.203, 6.975, 5.977], [9.508, 4.554, 12.491], [8.313, 3.641, 7.945], [8.368, 5.752, 19.083], [8.491, 8.334, 13.905], [0.012, 2.103, 7.97], [10.246, 7.416, 9.941], [4.516, 6.73, 7.416], [3.172, 1.799, 6.097], [5.078, 5.465, 5.351], [3.427, 1.845, 7.708], [3.538, 3.344, 9.881], [9.933, 3.42, 10.15], [3.462, 0.288, 5.54], [4.916, 3.97, 7.663], [4.228, 8.62, 14.621], [6.477, 10.113, 9.505], [9.313, 2.744, 8.839], [3.796, 7.376, 13.647], [0.502, 9.185, 8.278], [2.914, 0.51, 17.487], [4.382, 4.192, 20.89], [1.905, 2.436, 22.647], [4.714, 5.941, 22.701], [9.964, 2.434, 22.702], [1.905, 5.939, 22.648], [1.748, 9.348, 15.448], [0.97, 7.319, 15.022], [3.271, 9.438, 21.174], [7.154, 9.44, 22.646], [5.859, 7.687, 22.276], [0.608, 4.184, 22.277], [4.382, 0.689, 20.89], [1.854, 7.689, 20.689], [0.607, 7.685, 22.276], [9.688, 8.515, 14.966], [0.068, 0.754, 16.627], [0.61, 0.685, 22.277], [8.522, 9.437, 21.174], [1.489, 4.058, 11.569], [7.264, 7.647, 17.725], [9.634, 0.686, 20.889], [1.901, 2.073, 16.798], [7.104, 7.685, 20.689], [1.844, 1.73, 14.704], [1.905, 9.437, 22.647], [3.435, 8.785, 18.797], [7.156, 5.94, 22.649], [6.343, 2.472, 17.492], [0.549, 8.866, 18.448], [3.946, 4.202, 18.05], [4.856, 7.679, 16.996], [4.358, 1.111, 14.061], [1.924, 7.313, 18.575], [0.24, 3.996, 18.93], [3.27, 5.941, 21.175], [5.857, 0.688, 22.277], [4.713, 9.438, 22.701], [7.152, 2.437, 22.646], [3.436, 9.21, 16.478], [9.229, 7.579, 18.552], [9.965, 5.935, 22.699], [1.854, 4.188, 20.691], [3.847, 2.822, 16.518], [8.521, 2.435, 21.175], [8.521, 5.936, 21.174], [4.711, 2.441, 22.702], [8.747, 9.551, 19.045], [9.645, 4.151, 17.186], [8.792, 2.767, 19.08], [9.632, 4.184, 20.89], [3.91, 2.532, 19.108], [3.271, 2.44, 21.174], [7.104, 0.687, 20.69], [2.157, 10.454, 12.893], [5.856, 4.189, 22.278], [6.423, 6.792, 16.164], [7.102, 4.189, 20.691], [0.405, 6.075, 19.071], [1.854, 0.69, 20.69], [9.632, 7.687, 20.887], [5.464, 8.053, 18.895], [7.86, 5.278, 16.081], [3.412, 5.958, 19.074], [4.977, 1.025, 18.086], [2.251, 7.308, 16.666], [4.383, 7.69, 20.888], [9.964, 9.435, 22.701], [10.361, 0.252, 18.535], [0.837, 2.062, 18.677], [7.568, 4.064, 18.07], [5.788, 9.894, 18.902], [5.126, 0.09, 16.321], [5.75, 5.144, 17.639], [1.909, 4.055, 17.625], [5.395, 4.02, 14.444], [6.877, 4.909, 12.495], [0.271, 10.454, 14.447], [9.862, 6.868, 16.821], [8.204, 1.368, 12.768], [5.899, 9.991, 13.923], [5.54, 2.298, 15.32]]}, "structure_after_r2SCAN": {"cell_angstrom": [10.5, 10.5, 28.0], "elements": "Si Si O O O O Si Si O Si Si Si O O Si O O O O O Si Si Si O Si Si O O Si Si O Si O O O O O Si Si O O O O O O O O O O O Si O Si O O O Si O O O Si O O O O O O O O Si Si O O O O O O O O Hf Hf O Hf Hf O O Hf O O Hf Hf O O O Hf O O O O O O O Hf O O Hf Hf Hf Hf O O Hf Hf O O O Hf Hf O O O O O O Hf O O Hf Hf O O O O Hf O O Hf O O O Hf O Hf O O O O O O Gd O Sc Gd Sc", "tags": "0101000101110111110101010110000011101111000110111011010110100001100110101222221122222221122112121212111111122221122122211121221212122111112211111111111111", "positions_angstrom": [[0.085, 1.847, 6.369], [1.041, 8.192, 9.41], [5.733, 1.923, 9.031], [10.138, 1.773, 12.413], [9.48, 2.924, 5.738], [9.494, 8.159, 6.309], [8.336, 3.964, 6.364], [1.977, 8.702, 12.15], [6.788, 7.422, 6.079], [3.102, 3.224, 11.497], [6.884, 1.117, 9.809], [2.999, 0.956, 13.512], [6.843, 3.628, 5.79], [3.295, 7.8, 12.034], [5.528, 4.725, 13.089], [4.269, 3.962, 12.392], [5.234, 6.324, 13.044], [8.417, 9.437, 13.442], [8.656, 5.58, 6.26], [8.624, 6.648, 12.932], [0.212, 9.227, 6.66], [10.503, 3.209, 11.702], [4.4, 2.756, 8.636], [10.72, 4.932, 14.845], [8.275, 7.118, 6.741], [8.609, 7.124, 9.863], [1.492, 9.1, 10.676], [4.267, 8.167, 5.298], [3.259, 9.254, 6.048], [3.869, 7.798, 8.416], [1.657, 8.867, 5.936], [5.261, 3.991, 6.051], [7.171, 7.51, 14.856], [8.413, 5.641, 10.488], [2.718, 6.148, 13.967], [4.216, 2.88, 5.426], [5.673, 9.217, 11.976], [6.104, 8.803, 10.49], [8.374, 5.296, 12.062], [3.016, 1.732, 12.104], [1.594, 2.156, 5.82], [10.28, 0.24, 6.173], [2.362, 7.375, 8.844], [4.932, 7.993, 9.655], [0.86, 8.026, 13.097], [8.092, 7.309, 8.361], [8.359, 1.471, 9.236], [7.178, 1.256, 14.355], [6.979, 1.432, 11.397], [3.715, 9.208, 7.618], [9.754, 4.801, 16.089], [7.561, 8.036, 10.689], [5.203, 6.975, 5.977], [9.556, 4.289, 12.462], [8.313, 3.641, 7.945], [8.61, 5.062, 19.024], [8.532, 7.869, 13.99], [0.012, 2.103, 7.97], [10.236, 7.348, 9.906], [4.516, 6.73, 7.416], [3.172, 1.799, 6.097], [5.078, 5.465, 5.351], [3.427, 1.845, 7.708], [3.584, 3.265, 9.946], [10.005, 3.32, 10.157], [3.462, 0.288, 5.54], [4.916, 3.97, 7.663], [4.275, 8.232, 14.491], [6.518, 10.07, 9.563], [9.313, 2.744, 8.839], [3.858, 7.104, 13.381], [0.502, 9.185, 8.278], [3.171, -0.083, 17.386], [4.577, 3.52, 20.808], [2.101, 1.765, 22.566], [4.91, 5.27, 22.62], [10.16, 1.763, 22.621], [2.101, 5.268, 22.567], [1.838, 8.779, 15.48], [1.121, 6.813, 14.922], [3.467, 8.767, 21.093], [7.35, 8.769, 22.565], [6.055, 7.016, 22.195], [0.803, 3.512, 22.196], [4.577, 0.018, 20.809], [2.05, 7.018, 20.608], [0.802, 7.014, 22.195], [9.794, 7.966, 14.991], [0.271, 0.188, 16.673], [0.806, 0.013, 22.196], [8.718, 8.766, 21.093], [1.564, 3.732, 11.697], [7.414, 6.909, 17.698], [9.83, 0.015, 20.808], [2.12, 1.493, 16.827], [7.3, 7.014, 20.608], [1.969, 1.33, 14.757], [2.101, 8.765, 22.566], [3.593, 8.126, 18.72], [7.351, 5.269, 22.568], [6.57, 1.858, 17.351], [0.74, 8.241, 18.41], [4.155, 3.579, 18.103], [5.025, 7.025, 16.876], [4.509, 0.936, 14.071], [2.088, 6.688, 18.48], [0.442, 3.381, 18.884], [3.466, 5.27, 21.094], [6.052, 0.016, 22.196], [4.909, 8.766, 22.62], [7.348, 1.765, 22.565], [3.581, 8.582, 16.406], [9.358, 6.936, 18.477], [10.16, 5.264, 22.618], [2.05, 3.517, 20.61], [4.061, 2.349, 16.47], [8.716, 1.763, 21.094], [8.717, 5.264, 21.093], [4.907, 1.77, 22.621], [8.943, 8.898, 18.996], [9.918, 3.521, 17.119], [8.976, 2.102, 19.008], [9.827, 3.512, 20.809], [4.123, 1.834, 19.03], [3.467, 1.769, 21.093], [7.3, 0.016, 20.609], [2.266, 10.066, 13.027], [6.052, 3.518, 22.197], [6.517, 6.005, 16.072], [7.297, 3.518, 20.61], [0.621, 5.421, 19.024], [2.05, 0.019, 20.608], [9.828, 7.015, 20.806], [5.638, 7.385, 18.768], [8.104, 4.631, 16.071], [3.626, 5.355, 19.02], [5.235, 0.383, 17.939], [2.4, 6.695, 16.564], [4.578, 7.018, 20.807], [10.16, 8.764, 22.62], [10.573, -0.372, 18.547], [1.049, 1.445, 18.69], [7.814, 3.409, 17.985], [5.956, 9.228, 18.786], [5.309, -0.618, 16.256], [5.968, 4.456, 17.632], [2.133, 3.434, 17.652], [5.757, 4.351, 14.722], [6.953, 4.557, 12.362], [0.354, 9.977, 14.509], [10.08, 6.249, 16.795], [8.271, 1.018, 12.725], [6.017, 9.654, 14.048], [5.705, 2.251, 15.231]]}, "run_times": ["melt and quench of 2 cells with the learned potential PET-MAD, 64 runs (154 atoms): 2,725 to 5,747 s each on 4 vCPUs (AMD EPYC, Intel Xeon).", "r²SCAN relaxation in VASP, 128 runs (154 atoms): 889 to 4,118 s each on 16 vCPUs (AMD EPYC, Intel Xeon).", "HSE06 single point in VASP, 4 runs (154 atoms): 1,072 to 1,148 s each on 16 vCPUs (AMD EPYC, Intel Xeon)."]}